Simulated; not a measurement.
{"formula": "Bi2AsS2", "space_group": "C2/m", "property": "Seebeck coefficient against doping and temperature", "of": {"carriers": "holes"}, "method": {"name": "Boltzmann equation at a constant relaxation time, on HSE06's bands with spin–orbit coupling, as our own script fitted them to its levels and r²SCAN's", "program": "The DFT code and BoltzTraP2 26.3.1", "known_error": "In our tests on five undoped semimetals at 300 K, it had the wrong sign in two, and missed the measured coefficients by 8 to 79 μV/K, while it gave another, Fe₂VAl, a false gap of about 1 eV. In later tests with the DFT code on ScAs and WSi₂, whose bands overlap by over 1 eV, it had the right signs, and missed their small coefficients by up to 7 μV/K. In our tests on 16 doped crystals with gaps under 1 eV in r²SCAN, it missed 66 measured coefficients by 20 μV/K in the median, and nine in ten by under 70. Our checks add no k-points between the lines that a note describes, so a value can occasionally be off by several times what they show, above all where many bands cross near an edge, as in a supercell."}, "notes": ["Each mass is that of one parabolic band with as many holes and the same conductivity or Seebeck coefficient. Those are of the holes alone, and count the undoped crystal's own among them.", "The values without an axis are for grains of all orientations side by side. In so low a symmetry the axes are the conductivity's principal ones, which are found anew at each doping and temperature.", "While one sign of carrier conducts, the coefficient depends on how the relaxation time changes with energy, and not on its length. The second set of values has scattering in proportion to the density of states, which in doped crystals missed measurements by more, nearly always falling short, and sometimes had the wrong sign.", "The highest power factor is sought among the dopings of 10¹⁷ to 10²¹ per cm³ that give the coefficient the carriers' own sign, and leave the Fermi level within 0.5 eV of the gap.", "Doping only moves the Fermi level in the static crystal's bands, which is crude at 10²¹ per cm³. Phonon drag and polarons are left out, and whether the crystal can be so doped or so heated isn't calculated.", "The remaining notes are on the crystal's structure and ground state.", "Without spin–orbit coupling, the gap in r²SCAN+rVV10 of a compound of Pb, Bi or Po can be far wider than the real one, as it is in PbTe and Bi₂Te₃.", "With spin–orbit coupling a gap in r²SCAN+rVV10 is usually too narrow, so it needn't be nearer the real one than the gap without."], "caution": "Some of these results are doubtful; see the notes after them.", "values": {"net_doping_per_cm3": [1e+18, 1e+19, 1e+20, 1e+21], "seebeck_coefficient_microvolt_per_K": {"300 K": [180, 167, 43, null], "600 K": [5, 113, 85, null], "900 K": [-26, 17, 110, null]}, "seebeck_coefficient_with_scattering_by_density_of_states_microvolt_per_K": {"300 K": [211, 130, 13, null], "600 K": [88, 123, 36, null], "900 K": [53, 69, 55, null]}, "seebeck_coefficient_by_axis_microvolt_per_K": {"best conducting": {"300 K": [253, 171, 46, null], "600 K": [-103, 181, 91, null], "900 K": [-134, -89, 129, null]}, "second": {"300 K": [110, 168, 44, null], "600 K": [139, 42, 82, null], "900 K": [125, 145, 88, null]}, "third": {"300 K": [129, 146, 24, null], "600 K": [-12, 81, 57, null], "900 K": [-30, 3, 79, null]}}, "conductivity_over_relaxation_time_1e18_per_ohm_m_s": {"300 K": [0.18, 1.0, 7.6, null], "600 K": [1.2, 1.4, 6.9, null], "900 K": [2.8, 2.9, 6.4, null]}, "conductivity_over_relaxation_time_by_axis_1e18_per_ohm_m_s": {"best conducting": {"300 K": [0.26, 1.7, 12, null], "600 K": [1.7, 2.1, 11, null], "900 K": [4.4, 4.2, 11, null]}, "second": {"300 K": [0.21, 1.1, 8.4, null], "600 K": [1.4, 1.7, 7.5, null], "900 K": [3.2, 3.6, 6.9, null]}, "third": {"300 K": [0.081, 0.39, 1.9, null], "600 K": [0.41, 0.48, 1.7, null], "900 K": [0.82, 0.83, 1.5, null]}}, "undoped_seebeck_coefficient_microvolt_per_K": {"300 K": 18, "600 K": -12, "900 K": -31}, "undoped_seebeck_coefficient_with_scattering_by_density_of_states_microvolt_per_K": {"300 K": 134, "600 K": 80, "900 K": 51}, "undoped_seebeck_coefficient_by_axis_microvolt_per_K": {"best conducting": {"300 K": -90, "600 K": -120, "900 K": -138}, "second": {"300 K": 157, "600 K": 129, "900 K": 122}, "third": {"300 K": -33, "600 K": -25, "900 K": -34}}, "undoped_conductivity_over_relaxation_time_1e18_per_ohm_m_s": {"300 K": 0.14, "600 K": 1.1, "900 K": 2.8}, "undoped_conductivity_over_relaxation_time_by_axis_1e18_per_ohm_m_s": {"best conducting": {"300 K": 0.19, "600 K": 1.7, "900 K": 4.4}, "second": {"300 K": 0.17, "600 K": 1.3, "900 K": 3.1}, "third": {"300 K": 0.069, "600 K": 0.41, "900 K": 0.82}}, "undoped_carriers_of_each_sign_per_cm3": {"300 K": 7.4e+17, "600 K": 6.8e+18, "900 K": 2e+19}, "fermi_level_below_the_valence_band_top_eV": {"300 K": [-0.03, 0.03, 0.19, null], "600 K": [-0.04, 0.0, 0.18, null], "900 K": [-0.03, -0.01, 0.15, null]}, "conductivity_mass_in_electron_masses": {"300 K": [0.26, 0.27, 0.37, null], "600 K": [0.31, 0.32, 0.41, null], "900 K": [0.38, 0.39, 0.46, null]}, "seebeck_mass_in_electron_masses": {"300 K": [0.34, 0.34, 0.31, null], "600 K": [0.34, 0.33, 0.33, null], "900 K": [0.34, 0.34, 0.35, null]}, "highest_power_factor_over_relaxation_time_1e10_W_per_m_K2_s": {"300 K": 3.0, "600 K": 5.9, "900 K": 7.9}, "doping_at_that_power_factor_per_cm3": {"300 K": 1e+19, "600 K": 5e+19, "900 K": 1e+20}, "seebeck_coefficient_at_that_power_factor_microvolt_per_K": {"300 K": 144, "600 K": 122, "900 K": 100}, "gap_of_these_bands_eV": 0.12}, "structure": {"cell": {"a": 10.841, "b": 4.057, "c": 12.699, "beta": 112.94}, "sites": [["Bi", "4i", 0.087, 0, 0.3975], ["Bi", "4i", 0.2736, 0, 0.8331], ["As", "4i", 0.1152, 0, 0.0088], ["S", "4i", 0.3317, 0, 0.4211], ["S", "4i", 0.4737, 0, 0.7634]], "relaxed_in": "r²SCAN+rVV10", "starting_structure": "a calculated one, made by putting other elements into a structure from the Materials Project or the Crystallography Open Database and relaxing it with the learned potential PET-OMat"}, "ground_state": {"method": "r²SCAN+rVV10", "program": "dft", "energy_above_hull_meV_per_atom": 15, "magnetic_order": "none"}, "notes_on_the_results": {"notes": ["The bands are r²SCAN's, corrected by a fit to HSE06's own levels at 51 k-points. Near the edges the fit misses a point that is left out of it by about 8 meV, on average.", "The bands have a gap of 0.12 eV, against a gap of 0.06 eV in r²SCAN with spin–orbit coupling. A narrow gap or an overlap can change much with the method, and these results with it.", "Within 0.3 eV of their top, the valence bands have maxima at a point near k = (0.94, 0, −0.84) (2 valleys). Here k is in the reciprocal axes of the conventional cell. Valleys with a barrier of under 15 meV between them count as one. Where two bands cross, the interpolation can make the crossing look like a valley.", "The sums count the calculated bands' states within 1.2 eV of the band edges, with BoltzTraP2's limit on the Fermi function's argument (fd._FD_XMAX) set to 60. For the second set, our script finds the mean squared velocity at each energy in bins of 0.005 meV, on up to eight randomly shifted k-meshes.", "BoltzTraP2 interpolated the bands from 899 k-points that symmetry leaves distinct, and misses further points near the edges by about 1 meV. The crystal's lattice planes lie up to 11.7 Å apart, so each k-point near a band edge was put on a line of 12 across the zone, at right angles to those planes. As a check, the sums were repeated with lines of half as many, and with a Fourier series that is smoother from one line to the next, and on a coarser mesh of the interpolated bands, each time with other random shifts. That changes the given tables of Seebeck coefficients and conductivities by 1% or less, with a coefficient's size taken as at least 86 μV/K and at most 500.", "The undoped crystal's own electrons and holes change the coefficient by 10 μV/K or more up to 10¹⁸ per cm³ at 300 K, up to 10¹⁹ at 600 K and up to 10²⁰ at 900 K, and the second set's often at heavier doping and lower temperature too. Those values, of which some even have their sign reversed, hang on the gap, and on giving electrons and holes the same relaxation time.", "The undoped values hang on the gap, and the coefficient above all on the assumption that electrons and holes have the same relaxation time. At 600 and 900 K the two sets disagree even in its sign, so the bands alone don't settle it.", "A null Seebeck coefficient at one doping is where the Fermi level would lie over 0.5 eV beyond the gap, which wasn't calculated."]}, "run_times": {"this_property": ["r²SCAN single point, 2 runs (10 atoms): 8 s (36 k-points) and 12 s (180 k-points) on 4 vCPUs (Intel Xeon).", "r²SCAN single point with band energies, 2 runs (10 atoms, 108 k-points): 22 s (bands at 145 k-points) and 22 s (bands at 39 k-points) on 4 vCPUs.", "r²SCAN+SOC single point with band energies, 13 runs (10 atoms, 100 k-points): from 15 s (bands at 9 k-points) to 2.0 min (bands at 115 k-points) on 16 vCPUs, summing to 10 min.", "Gaussian-process model of a hybrid's correction to the bands, 4 runs: 1 s each on 4 vCPUs, summing to 4 s.", "HSE06+SOC single point with band energies, 2 runs (10 atoms, 25 k-points, light settings): 2.5 min (bands at 12 k-points) and 2.8 min (bands at 18 k-points) on 16 vCPUs (AMD EPYC).", "HSE06+SOC single point with band energies (10 atoms, 25 k-points, bands at 12 k-points, light settings): 98 s on 16 vCPUs (AMD EPYC).", "BoltzTraP2, band interpolation and Boltzmann transport, 4 runs (10 atoms, 6 bands): from 25 s to 1.9 min (both of those: 899 irreducible k-points) on 4 vCPUs (AMD EPYC), summing to 4.4 min.", "BoltzTraP2, band interpolation and search for valleys (10 atoms, 6 bands, 443 irreducible k-points): 33 s on 4 vCPUs (AMD EPYC).", "Together these used 5.0 vCPU-hours."]}}